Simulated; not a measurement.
{"formula": "YPu5P6", "space_group": "C2/m", "property": "magnetic ground state among collinear orders", "method": {"name": "r²SCAN", "program": "dft", "known_error": "On compounds of Ce, Yb and the actinides in our tests, it told rightly whether a magnet has a net moment or is an antiferromagnet in 29 of 41, and gave moments to 30 of 43 that have no magnetic order."}, "notes": ["The moments are spins alone, and a site's is that within a sphere whose radius is about 0.4 of its atom's shortest bond.", "A label such as Pu1 counts that element's sites, in the structure's order.", "The values with spin–orbit coupling rest on a further run, with no atom moved and the spins started along c. All the others leave it out. A small change in an actinide's spin doesn't show that the coupling matters little.", "The polarisation is averaged over about 0.1 eV.", "A partly filled 5f shell has several states in r²SCAN, and a calculation can end in one that is up to 0.1 eV per atom above the lowest, with another gap and another ranking of the magnetic orders. In our tests, r²SCAN's volumes for metals with moments on plutonium ran from 6% too small to 10% too large.", "The moments on plutonium are the spins alone, without the orbital moment, which opposes the spin and is usually as large or larger. The real moments on plutonium, and their order, may be quite different, and in many such metals they vanish. With five 5f electrons plutonium's real moment is about 1 μB at most, and with six it is zero, so a larger spin here doesn't mean a larger real moment.", "The fillings of the 5f orbitals in these states weren't compared, so some of the difference between them may not be a coupling of the spins.", "DFT can miss strong correlation in the 5f bands of plutonium, so the real states at the Fermi level may be quite different.", "r²SCAN can give a metal moments that are too large, or that the real one lacks, and can choose the wrong order."], "caution": "Some of these results are doubtful; see the notes after them.", "values": {"magnetic_order": "ferromagnetic", "kind_of_order_is_decided_in_this_method": true, "net_moment_μB_per_formula_unit": 24.8, "magnetisation_T": 1.03, "site_moments_μB": {"Pu1": 4.66, "Pu2": 4.6, "Pu3": 4.67, "P1": -0.14, "P2": -0.14}, "spin_polarisation_at_fermi_level_percent": 90, "with_spin_orbit": {"sizes_of_spin_moments_μB": {"Pu": 4.43}, "net_spin_moment_μB_per_formula_unit": 23.89}, "without_it_on_the_same_k_points": {"sizes_of_spin_moments_μB": {"Pu": 4.65}, "net_spin_moment_μB_per_formula_unit": 24.89}, "list_of_orders": [{"order": "parallel spins", "energy_meV_per_magnetic_atom": 0}, {"order": "spins opposed in none of the Pu3–Pu3 pairs at 4.03 Å, none of the Pu1–Pu3 pairs at 4.04 Å, all of the Pu2–Pu2 pairs at 4.04 Å, half of the Pu1–Pu2 pairs at 4.05 Å and half of the Pu2–Pu3 pairs at 4.05 Å", "energy_meV_per_magnetic_atom": 27}, {"order": "spins opposed in none of the Pu3–Pu3 pairs at 4.03 Å, none of the Pu1–Pu3 pairs at 4.04 Å, none of the Pu2–Pu2 pairs at 4.04 Å, half of the Pu1–Pu2 pairs at 4.05 Å and half of the Pu2–Pu3 pairs at 4.05 Å", "energy_meV_per_magnetic_atom": 27}, {"order": "spins opposed in all of the Pu3–Pu3 pairs at 4.03 Å, 1/3 of the Pu1–Pu3 pairs at 4.04 Å, 1/3 of the Pu2–Pu2 pairs at 4.04 Å, none of the Pu1–Pu2 pairs at 4.05 Å and 1/4 of the Pu2–Pu3 pairs at 4.05 Å", "energy_meV_per_magnetic_atom": 29}]}, "structure": {"cell": {"a": 7.006, "b": 12.128, "c": 7.013, "beta": 109.47}, "sites": [["Y", "2a", 0, 0, 0], ["Pu", "2d", 0, 0.5, 0.5], ["Pu", "4g", 0, 0.3334, 0], ["Pu", "4h", 0, 0.1661, 0.5], ["P", "4i", 0.2512, 0, 0.7497], ["P", "8j", 0.2498, 0.333, 0.751]], "relaxed_in": "r²SCAN", "starting_structure": "a calculated one from the Alexandria database"}, "ground_state": {"method": "r²SCAN", "program": "dft", "energy_above_hull_meV_per_atom": 0}, "notes_on_the_results": {"notes": ["By their coarse meshes of k-points, the list's energies can be several meV off.", "This is the lowest state found from 27 collinear starts. The list's distances and energies, per Pu, are from rougher runs with fewer k-points, on the structure relaxed from parallel spins. With the two compared states relaxed and with the full k-points, the best other state lies 24 meV per Pu higher. The list leaves out further states, from +30 up.", "Spin–orbit coupling takes the ground state's density of states at the Fermi level from 0.88 to 1.11 per eV per atom. So large a change may come from a sharp peak, and is then unreliable."]}}